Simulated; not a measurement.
{"material": "amorphous Ti₄₈Zr₂₉Si₂₃ oxide", "nominal_atomic_percent": {"O": 66.67, "Si": 7.67, "Ti": 16.0, "Zr": 9.67}, "how_its_cells_were_made": "The learned potential PET-MAD-S 1.6 cooled 6 melts of about 100 atoms (starting temperature 3200 to 4200 K) at 71 to 93 K/ps, with its pressure corrected to DFT's, to 45% of their starting temperature, and then to 300 K in a few ps. VASP, in r²SCAN+rVV10 without spin, then relaxed each glass's atoms and volume at 0 K. Springs kept the hot anions from pairing. So fast a quench leaves more disorder than a real glass has, and the composition may really crystallise or unmix.", "cell": "Number 3 of 6. One cell's values scatter about the glass's.", "atoms_in_the_cell": {"O": 66, "Si": 8, "Ti": 16, "Zr": 9}, "structure": {"method": "A learned potential's quench, last relaxed in r²SCAN+rVV10 by our DFT code.", "cubic_cell_side_angstrom": 10.796, "positions_angstrom": {"O": [[4.75, 1.07, 6.44], [7.45, 8.4, 0.59], [8.7, 5.18, 4.6], [8.69, 9.38, 3.14], [6.33, 1.79, 8.37], [7.81, 2.57, 6.3], [8.89, 1.18, 3.99], [2.66, 10.49, 4.3], [10.79, 9.4, 1.1], [10.69, 1.55, 5.9], [1.46, 4.67, 8.56], [0.32, 10.42, 7.93], [2.41, 4.44, 3.44], [5.91, 4.23, 9.32], [4.13, 3.63, 1.48], [0.21, 10.2, 4.09], [3.82, 5.49, 8.21], [4.92, 4.67, 3.58], [4.96, 9.41, 0.07], [8.96, 0.9, 7.9], [2.72, 1.84, 2.5], [7.96, 7.72, 6.23], [4.91, 1.54, 0.32], [3.47, 3.42, 9.94], [6.13, 6.49, 4.77], [0.03, 7.37, 4.99], [9.72, 6.31, 8.1], [8.01, 6.07, 10.28], [1.9, 8.94, 6.3], [3.0, 7.05, 4.18], [5.22, 7.71, 7.67], [7.76, 6.66, 2.31], [1.92, 0.84, 0.01], [10.24, 7.54, 10.43], [9.68, 1.17, 10.55], [4.87, 10.09, 2.37], [4.93, 7.07, 1.94], [0.2, 3.25, 3.78], [7.11, 0.8, 2.07], [4.62, 10.39, 8.65], [7.51, 3.16, 3.65], [10.13, 4.87, 10.14], [6.72, 0.54, 4.75], [2.37, 0.64, 7.15], [6.73, 10.3, 7.16], [10.65, 6.74, 2.1], [0.27, 2.34, 8.36], [6.79, 5.22, 7.23], [5.42, 6.93, 10.02], [2.5, 9.1, 8.73], [7.15, 0.02, 10.2], [1.25, 3.46, 0.85], [0.23, 1.12, 2.22], [9.31, 4.21, 1.72], [5.3, 1.91, 3.49], [9.02, 10.07, 5.7], [10.09, 4.33, 6.55], [6.56, 4.77, 1.14], [5.26, 9.12, 5.09], [3.1, 7.93, 10.75], [3.33, 3.12, 7.39], [8.55, 3.43, 8.89], [2.29, 8.72, 2.24], [2.18, 6.0, 1.56], [2.94, 2.21, 5.0], [7.31, 2.64, 0.13]], "Si": [[3.28, 1.8, 6.53], [9.52, 6.33, 9.68], [5.58, 0.47, 7.77], [10.55, 1.08, 7.48], [9.39, 10.38, 4.15], [1.83, 9.94, 7.54], [2.98, 4.16, 8.58], [7.05, 1.58, 3.49]], "Ti": [[5.44, 3.38, 0.15], [3.86, 3.12, 3.35], [0.27, 0.38, 0.66], [7.9, 0.53, 6.27], [7.11, 3.52, 7.79], [4.02, 8.63, 1.51], [4.23, 8.67, 9.25], [2.66, 2.4, 0.64], [6.55, 6.87, 0.73], [5.52, 5.95, 8.46], [10.55, 4.08, 8.33], [5.94, 0.14, 0.81], [8.35, 4.22, 0.27], [6.17, 7.81, 5.96], [3.49, 5.9, 2.97], [8.15, 1.37, 9.67]], "Zr": [[0.59, 4.67, 2.25], [6.95, 5.21, 3.45], [1.26, 7.68, 0.77], [1.6, 8.54, 4.43], [9.46, 6.47, 6.04], [4.65, 10.76, 4.27], [9.12, 8.12, 1.69], [9.35, 3.21, 4.91], [1.23, 1.25, 3.95]]}}, "density": {"method": "The volume that VASP's r²SCAN+rVV10 gave after the learned potential's quench.", "known_error": "It was 4% from the measured density (root mean square) in 45 oxide glasses and dense films.", "g_per_cm3": 3.78}, "thermal_conductivity": {"method": "Calculated by the harmonic theory of Allen and Feldman, in r²SCAN+rVV10 without spin, by our plane-wave PAW DFT code. That relaxed the cell's atoms again at its volume, to 0.003 eV/Å, and found its force constants by perturbation theory, at 500 eV and Γ. They were interpolated to 4×4×4 wavevectors, with the long-ranged forces of the Born charges. A mode's diffusivity sums its couplings to the others by the heat flux, and we gave that sum's delta function a Gaussian's standard deviation of 1.3 meV, which is four spacings of the lower half of the modes. The modes have Bose–Einstein statistics, and the structure is frozen at every temperature. Anharmonicity, the long free paths of sound waves, any electrons' heat and a film's interfaces are left out.", "known_error": "It usually reads low, and it failed its check on films. For about 55 bulk oxide glasses at room temperature, it gave a median 0.8 of the measured value, and 0.65 to 1.1 for eight in ten. About a quarter of those were measured as diffusivities, which we multiplied by our own heat capacities. For 19 oxide and nitride films the median was 0.8 too, but that range was 0.5 to 1.6, and it predicted the changes between one laboratory's films no better than assuming none. In–Zn and In–Ga–Zn oxides read 0.45 to 0.75, and no oxide of Hf or Zr could be checked. Other temperatures are nearly unchecked, and the cold values can be much lower still, as Si₃N₄'s was at 100 K.", "at_300_k_w_per_m_k": 0.969, "along_x_y_and_z_at_300_k_w_per_m_k": [1.07, 0.94, 0.893], "by_temperature_w_per_m_k": {"100 K": 0.459, "150 K": 0.654, "200 K": 0.794, "250 K": 0.895, "300 K": 0.969, "400 K": 1.07, "500 K": 1.12, "600 K": 1.16}}, "dielectric_response": {"method": "Perturbation theory in r²SCAN+rVV10 by our DFT code, on a shifted 2×2×2 mesh, with the ions' part from the harmonic modes at Γ. One soft mode can dominate that part in a cell.", "known_error": "These weren't themselves checked against measurements. In 356 oxide cells both constants were a median 2% above those of a method in VASP, whose static constant erred by about 25% against measured oxides. That one was 1.6 to 1.8 times too high for five of nine films with much La or Zr, and only 0.4 to 0.6 of the four highest measured constants, those of Nb₂O₅, SrTa₂O₆, LaLuO₃ and a bismuth borate.", "electronic_dielectric_constant": 4.14, "static_dielectric_constant": 16.0, "mean_born_charges_e": {"O": -2.32, "Si": 3.8, "Ti": 4.67, "Zr": 5.34}}, "run_times": ["r²SCAN+rVV10 relaxation, perturbation theory with a field and Allen–Feldman sums in our DFT code (99 atoms): 506 s on 16 vCPUs (AMD EPYC)."]}